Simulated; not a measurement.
{"material": "amorphous Sc₂O₃", "defect": "Cl in place of O", "method": "These results are calculated by density functional theory, in the hybrid HSE06 unless a key names another functional. The film is modelled by 6 periodic cells, with no surface, which were chosen from 11 for a low energy and a wide gap. First the learned potential PET-MAD-S 1.6 quenched them from the melt at about 300 K/ps, with springs to keep hot anions from pairing. r²SCAN then aged each by keeping whichever of over 100 local disturbances lowered it, and r²SCAN+rVV10 relaxed it to zero stress. Plain r²SCAN then relaxed its atoms once more. Each site is a random O atom of a cell. The film only relaxes about the defect, and isn't melted or annealed with it, so an impurity that was there during growth may be bonded otherwise. Our plane-wave PAW DFT code relaxed each charge at fixed volume and spin, first in r²SCAN (500 eV) from distorted starts and from the neighbouring charges' structures, and then in HSE06 (450 eV) from the best of those, at Γ. Spin–orbit coupling and zero-point motion are left out. Charged cells have Kumagai and Oba's correction, and vertical levels that of Gake et al., both in our own code, with the film's dielectric constants from perturbation theory in r²SCAN, at Γ in one to three of its cells.", "known_error": "In our tests, mostly on vacancies, H and main-group guests in oxides and nitrides, a site's thermodynamic level in HSE06 moved by 0.05 eV in VASP at the same structures (root mean square), by 0.2 in a cell four times as large, and by 0.2 with 60% more starts, which moved a mean of six sites by 0.1. Most hardly moved, and a few by 1 eV or more. Those starts moved HSE06's vertical levels by 0.4 eV, and formation energies in both HSE06 and r²SCAN by 0.2, apart from two sites in Si₃N₄. Where we compared them, HSE06's gaps of such cells lay from about 1.5 eV under measured ones (SiO₂ and AlN) to about 1 over (Nb₂O₅), so whether a level near an edge is in a real film's gap isn't settled.", "check_against_measurements": "In HSE06, eleven vertical levels in amorphous oxides were 0.9 eV from measured absorption, photoemission and detrapping energies (root mean square), which misses our bar of 0.6, though an absorption also has the attraction that these leave out. The error in a change was 1.2 eV, against 2.1 for predicting none. HSE06's thermodynamic levels in two silicate glasses failed against redox potentials in melts: under 80% of pairs were in order, and changes were worse than predicting none. A melt compensates each charge and these cells don't, and the errors follow the defect's charge, by about 1 eV for each unit.", "definitions": "A level is the Fermi level at which two relaxed charges are equal in energy, whatever barrier lies between them. A vertical level keeps the atoms of its first charge, and has no attraction between electron and hole. Each method's edges are its own highest filled and lowest empty levels of the same cell with nothing added. They can be tail states, and they and the film's own traps can lie on the miscoordinated atoms that a fast quench leaves. U is the level at which a charge gains an electron less that at which it loses one. It is given only at sites where every carrier is on or beside the defect, so its mean needn't be the difference of the mean levels. A carrier counts as spread if under about half of it lies in a sphere of 15 atoms' volume. So small a cell can't hold a shallow, hydrogen-like state. A state with no unpaired electron is spin-restricted. Each method has its own state of each charge, which is the lowest that it found, except that one with a spread carrier has to be 0.7 eV lower to count, and one with a carrier trapped elsewhere 0.5 eV. Charges that weren't tried can be lower, as the film itself can trap further carriers. A bond is any contact within 0.45 Å of the covalent radii's sum that no third atom bridges at over 80°. Formation energies have the Fermi level at the method's own valence edge, and exchange atoms with Cl₂ molecules and O₂ molecules. They leave out what the glass itself gained, where undoing the defect shows a gain. An atom's spin or share is that in its Voronoi cell.", "charges_tried": ["+1", "0", "−1"], "site": "3 of 6", "place_angstrom": [8.09, -0.69, 7.94], "bonds_of_the_O_that_was_there_in_r2scan": "Sc at 1.99, Sc at 2.12, Sc at 2.14, Sc at 2.20 Å", "the_host_cells_atoms_by_number_of_bonds_in_r2scan": {"O": {"3": 7, "4": 50, "5": 6}, "Sc": {"5": 7, "6": 29, "7": 6}}, "structure_before_relaxing_made_from_the_r2scan_host": {"lattice_angstrom": [[10.972, 0.239, -0.041], [0.236, 10.695, 0.01], [-0.048, 0.009, 10.808]], "positions_angstrom": {"O1": [4.18, 3.76, 8.28], "O2": [5.96, 6.38, 5.42], "O3": [0.23, 6.99, 4.33], "O4": [0.62, 2.57, 6.99], "O5": [9.85, 4.39, 8.11], "O6": [0.27, 7.98, 7.55], "O7": [0.22, 4.17, 4.36], "O8": [7.71, 6.17, 3.17], "O9": [1.71, 3.65, 9.35], "O10": [9.76, 1.34, 1.84], "O11": [7.61, 0.47, 4.57], "O12": [7.88, 9.4, 2.67], "O13": [1.5, 1.31, 2.19], "O14": [1.94, 10.64, 6.9], "O15": [4.22, 0.92, 4.02], "O16": [9.3, 4.05, 2.15], "O17": [-0.25, 9.26, 2.39], "O18": [7.07, 4.14, 0.46], "O19": [6.58, 1.28, 6.84], "O20": [6.93, 5.18, 7.94], "O21": [2.82, 6.62, 3.83], "O22": [0.93, 1.33, 10.35], "O23": [1.37, 5.54, 7.01], "O24": [4.03, 7.01, 0.28], "O25": [11.72, 9.63, -0.66], "O26": [4.0, 6.42, 8.24], "O27": [6.54, 8.11, 7.61], "O28": [1.69, 6.77, 1.56], "O29": [8.19, 8.28, 5.46], "O30": [10.54, 9.99, 5.22], "O31": [5.22, 7.27, 2.76], "O32": [5.82, 3.65, 5.78], "O33": [2.28, 9.43, 1.46], "O34": [6.67, 1.41, 1.3], "O35": [9.64, 6.09, 6.08], "O36": [5.17, 10.01, 1.73], "O37": [3.79, 4.3, 0.58], "O38": [10.69, 11.37, 8.3], "O39": [10.3, 1.82, 4.45], "O40": [3.21, 4.38, 5.56], "O41": [4.7, 4.45, 3.07], "O42": [3.5, 8.24, 6.4], "O43": [3.96, 1.74, 12.04], "O44": [5.71, 9.26, 9.97], "O45": [1.3, 6.37, 9.72], "O46": [8.92, 2.56, 9.82], "O47": [8.96, 7.36, 8.43], "O48": [3.56, 0.89, 9.41], "O49": [3.49, 1.9, 6.35], "O50": [9.5, 5.49, 10.38], "O51": [1.06, 3.85, 1.47], "O52": [8.34, 4.19, 4.85], "O53": [7.43, 7.45, 0.47], "O54": [6.28, 1.52, 9.4], "O55": [2.64, -1.31, 4.02], "O56": [9.92, 6.72, 1.88], "O57": [9.0, 9.52, 10.46], "O58": [2.86, 8.79, 9.02], "O59": [5.72, 9.3, 4.69], "O60": [5.0, 10.31, 7.2], "O61": [8.97, 2.26, 6.78], "O62": [6.28, 2.6, 3.51], "Sc63": [11.25, 5.75, 11.49], "Sc64": [3.24, 5.11, 9.64], "Sc65": [3.38, 10.79, 2.51], "Sc66": [5.12, 5.11, 7.04], "Sc67": [10.87, 2.71, 8.92], "Sc68": [2.15, 8.03, 10.79], "Sc69": [1.43, 8.18, 3.07], "Sc70": [5.54, 8.17, 0.94], "Sc71": [7.47, 2.34, 5.36], "Sc72": [6.38, 11.13, 3.12], "Sc73": [3.35, -0.17, 5.74], "Sc74": [2.03, 10.66, 8.92], "Sc75": [9.13, 8.59, 1.39], "Sc76": [4.24, 7.82, 4.6], "Sc77": [8.17, 4.42, 9.31], "Sc78": [-0.04, 2.64, 2.84], "Sc79": [10.2, 9.48, 8.8], "Sc80": [10.64, 6.22, 8.31], "Sc81": [-0.76, 7.9, 5.8], "Sc82": [5.21, 0.51, -0.06], "Sc83": [6.48, 4.84, 4.14], "Sc84": [7.56, 8.52, 9.39], "Sc85": [4.33, 2.88, 4.68], "Sc86": [2.22, 7.37, 7.64], "Sc87": [1.61, 5.48, 4.97], "Sc88": [9.98, 3.91, 6.11], "Sc89": [9.64, 5.66, 3.78], "Sc90": [8.02, 1.26, 8.33], "Sc91": [7.74, 6.69, 6.81], "Sc92": [9.41, 0.14, 3.63], "Sc93": [11.11, 11.64, 6.27], "Sc94": [8.35, 2.48, 0.98], "Sc95": [6.69, -0.76, 6.32], "Sc96": [8.23, 5.66, 1.2], "Sc97": [5.38, 3.2, 1.54], "Sc98": [2.4, 3.46, 7.21], "Sc99": [3.68, 5.93, 2.04], "Sc100": [4.72, 8.59, 8.21], "Sc101": [2.25, 2.61, 11.27], "Sc102": [7.01, 8.0, 3.85], "Sc103": [4.85, 1.64, 7.94], "Sc104": [0.61, 10.67, 1.03], "Cl105": [8.09, -0.69, 7.94]}}, "gap_in_hse06_ev": 5.31, "gap_in_r2scan_ev": 3.99, "levels": [{"charges": "+1/0", "above_valence_edge_in_hse06_ev": 4.91, "below_conduction_edge_in_hse06_ev": 0.4, "above_valence_edge_in_r2scan_ev": 3.97, "notes_on_hse06": ["Here the spin changes on the atoms beside the Cl, and hardly on the Cl itself."]}, {"charges": "0/−1", "above_valence_edge_in_hse06_ev": 4.45, "below_conduction_edge_in_hse06_ev": 0.86, "above_valence_edge_in_r2scan_ev": 4.06, "notes_on_hse06": ["Here a carrier lies mainly on the film's atoms beyond the defect's first neighbours at charge −1, in a trap that the film has anyway or that the defect made."]}, {"charges": "+1/−1", "above_valence_edge_in_hse06_ev": 4.68, "below_conduction_edge_in_hse06_ev": 0.63, "above_valence_edge_in_r2scan_ev": 4.01, "notes_on_hse06": ["Here a carrier lies mainly on the film's atoms beyond the defect's first neighbours at charge −1, in a trap that the film has anyway or that the defect made."]}], "vertical_levels": [{"from_charge": "0", "to_charge": "+1", "above_valence_edge_in_hse06_ev": 3.61, "below_conduction_edge_in_hse06_ev": 1.7}], "states_in_hse06": [{"charge": "+1", "unpaired_electrons": 0, "lowest_of_the_charges_tried_at_fermi_levels": "below 4.68 eV", "formation_energy_in_hse06_ev": 0.47, "formation_energy_in_r2scan_ev": 1.08, "correction_included_in_hse06_ev": 0.21, "bonds_of_the_added_Cl": "Sc at 2.43, Sc at 2.50, Sc at 2.57, Sc at 2.62, Sc at 2.69 Å", "unpaired_electrons_tried_in_either_method": [0], "starts": {"HSE06": 2, "r²SCAN": 11}, "largest_force_ev_per_angstrom": 0.042, "relaxed_positions_of_atoms_that_moved_over_0.15_angstrom": {"O5": [9.96, 4.36, 8.23], "O7": [0.01, 4.24, 4.4], "O8": [7.57, 6.04, 3.11], "O12": [8.08, 9.5, 2.54], "O20": [7.05, 5.33, 8.01], "O22": [1.03, 1.17, 10.39], "O23": [1.55, 5.49, 6.99], "O25": [11.04, 9.05, -0.12], "O27": [6.62, 8.31, 7.49], "O29": [8.46, 7.75, 4.98], "O30": [10.88, 9.96, 4.97], "O35": [9.79, 6.09, 6.32], "O38": [10.91, 11.24, 8.4], "O39": [10.04, 1.88, 4.58], "O40": [2.85, 4.01, 5.2], "O47": [9.02, 7.52, 8.49], "O52": [8.26, 4.33, 5.06], "O57": [8.53, 10.03, 9.75], "O58": [2.69, 8.86, 9.04], "O59": [5.83, 9.17, 4.54], "O61": [8.89, 2.31, 7.02], "Sc66": [5.26, 5.14, 7.17], "Sc74": [2.18, 10.79, 8.79], "Sc75": [9.4, 8.66, 1.25], "Sc79": [10.29, 9.36, 8.89], "Sc81": [-0.62, 7.96, 5.75], "Sc89": [9.48, 5.84, 3.97], "Sc90": [8.0, 1.18, 8.56], "Sc95": [6.4, -0.67, 6.13], "Sc102": [7.12, 8.02, 3.51], "Cl105": [8.71, -0.68, 6.87]}}, {"charge": "0", "unpaired_electrons": 1, "carriers": "on or beside the defect", "formation_energy_in_hse06_ev": 5.38, "formation_energy_in_r2scan_ev": 5.05, "bonds_of_the_added_Cl": "Sc at 2.44, Sc at 2.48, Sc at 2.61, Sc at 2.65, Sc at 2.71, Sc at 3.12 Å", "atoms_with_most_spin": [{"atom": "Sc90", "spin": 0.37, "from_the_added_atom_angstrom": 2.6, "bonds": "O at 1.99, O at 2.14, O at 2.21, O at 2.23, O at 2.47, Cl at 2.61 Å"}, {"atom": "Sc84", "spin": 0.19, "from_the_added_atom_angstrom": 3.1, "bonds": "O at 1.98, O at 2.02, O at 2.06, O at 2.12, O at 2.19, Cl at 3.12 Å"}], "other_minima": [{"uncorrected_energy_over_this_in_hse06_ev": -0.29, "unpaired_electrons": 1, "carriers": "some trapped elsewhere in the film"}, {"uncorrected_energy_over_this_in_hse06_ev": -0.17, "unpaired_electrons": 1, "carriers": "some trapped elsewhere in the film"}], "unpaired_electrons_tried_in_either_method": [1], "starts": {"HSE06": 4, "r²SCAN": 19}, "largest_force_ev_per_angstrom": 0.033, "relaxed_positions_of_atoms_that_moved_over_0.15_angstrom": {"O1": [3.83, 3.8, 8.19], "O2": [5.79, 6.3, 5.58], "O4": [0.62, 2.56, 7.23], "O5": [9.88, 4.35, 8.33], "O7": [-0.16, 4.25, 4.54], "O8": [7.54, 5.98, 3.1], "O9": [1.16, 3.87, 10.26], "O10": [9.84, 1.38, 1.99], "O12": [8.1, 9.56, 2.6], "O13": [1.56, 1.27, 2.36], "O15": [4.37, 0.76, 4.01], "O16": [9.6, 4.14, 1.98], "O22": [1.13, 1.23, 10.48], "O23": [1.79, 5.44, 6.67], "O24": [3.89, 6.92, 0.28], "O25": [11.14, 9.06, -0.09], "O27": [6.55, 8.28, 7.5], "O28": [1.56, 6.65, 1.53], "O29": [8.45, 7.65, 4.98], "O30": [10.8, 9.95, 5.09], "O32": [5.58, 3.63, 5.86], "O35": [9.73, 6.12, 6.51], "O38": [10.95, 11.25, 8.52], "O39": [10.19, 1.86, 4.65], "O40": [2.6, 3.67, 4.81], "O44": [5.5, 9.23, 9.93], "O45": [1.44, 6.38, 9.43], "O46": [8.98, 2.5, 10.0], "O47": [8.92, 7.59, 8.61], "O51": [1.36, 3.96, 2.15], "O52": [8.19, 4.34, 5.13], "O53": [7.37, 7.64, 0.54], "O54": [6.18, 1.86, 9.45], "O56": [9.74, 6.88, 1.97], "O57": [8.69, 9.99, 10.12], "O58": [2.66, 8.88, 9.03], "O59": [5.88, 9.11, 4.6], "O60": [4.82, 10.32, 7.14], "O61": [8.89, 2.27, 7.01], "Sc63": [11.13, 5.39, 11.77], "Sc66": [5.19, 5.13, 7.22], "Sc67": [10.89, 2.71, 9.17], "Sc68": [2.01, 7.92, 10.77], "Sc70": [5.37, 8.15, 0.88], "Sc72": [6.5, 11.17, 3.05], "Sc73": [3.2, -0.24, 5.68], "Sc74": [2.16, 10.8, 8.82], "Sc75": [9.37, 8.76, 1.2], "Sc78": [0.0, 2.69, 3.13], "Sc79": [10.3, 9.39, 8.97], "Sc80": [10.45, 6.28, 8.51], "Sc83": [6.36, 4.8, 4.25], "Sc84": [7.4, 8.66, 9.4], "Sc85": [4.31, 2.71, 4.53], "Sc86": [2.19, 7.23, 7.58], "Sc87": [1.55, 5.33, 4.67], "Sc88": [9.89, 3.94, 6.32], "Sc89": [9.42, 5.88, 3.98], "Sc90": [7.84, 1.17, 8.62], "Sc93": [11.0, 11.61, 6.41], "Sc94": [8.46, 2.54, 1.11], "Sc95": [6.36, -0.64, 6.23], "Sc96": [8.18, 5.83, 1.18], "Sc98": [2.36, 3.39, 6.77], "Sc101": [2.22, 2.69, 11.63], "Sc102": [7.12, 8.01, 3.5], "Sc104": [0.7, 10.7, 1.18], "Cl105": [8.67, -0.7, 7.0]}}, {"charge": "−1", "unpaired_electrons": 2, "carriers": "some trapped elsewhere in the film", "lowest_of_the_charges_tried_at_fermi_levels": "above 4.68 eV", "formation_energy_in_hse06_ev": 9.83, "formation_energy_in_r2scan_ev": 9.11, "correction_included_in_hse06_ev": -0.08, "bonds_of_the_added_Cl": "Sc at 2.42, Sc at 2.46, Sc at 2.68, Sc at 2.80, Sc at 2.97, Sc at 2.99 Å", "atoms_with_most_spin": [{"atom": "Sc90", "spin": 0.43, "from_the_added_atom_angstrom": 2.8, "bonds": "O at 2.01, O at 2.10, O at 2.13, O at 2.25, O at 2.32, Cl at 2.80 Å"}, {"atom": "Sc77", "spin": 0.34, "from_the_added_atom_angstrom": 5.7, "bonds": "O at 2.05, O at 2.07, O at 2.16, O at 2.24, O at 2.25, O at 2.62 Å"}, {"atom": "Sc86", "spin": 0.29, "from_the_added_atom_angstrom": 4.9, "bonds": "O at 2.06, O at 2.08, O at 2.08, O at 2.17, O at 2.17, O at 2.50 Å"}, {"atom": "Sc87", "spin": 0.26, "from_the_added_atom_angstrom": 5.8, "bonds": "O at 2.06, O at 2.06, O at 2.08, O at 2.12, O at 2.14 Å"}], "other_minima": [{"uncorrected_energy_over_this_in_hse06_ev": 0.12, "unpaired_electrons": 0}, {"uncorrected_energy_over_this_in_hse06_ev": 0.53, "unpaired_electrons": 0, "carriers": "on or beside the defect"}], "unpaired_electrons_tried_in_either_method": [0, 2], "starts": {"HSE06": 3, "r²SCAN": 24}, "largest_force_ev_per_angstrom": 0.031, "relaxed_positions_of_atoms_that_moved_over_0.15_angstrom": {"O5": [9.78, 4.25, 8.14], "O6": [0.15, 7.89, 7.84], "O7": [0.15, 4.28, 4.45], "O8": [7.65, 6.03, 2.99], "O10": [9.86, 1.43, 1.93], "O11": [7.69, 0.49, 4.37], "O12": [7.68, 9.18, 2.45], "O13": [1.62, 1.39, 2.33], "O14": [1.73, 10.53, 7.16], "O15": [4.57, 1.07, 3.81], "O16": [9.45, 4.13, 2.15], "O20": [6.78, 5.08, 7.78], "O22": [1.03, 1.36, 10.46], "O23": [1.45, 5.4, 7.28], "O25": [11.82, 9.72, -0.51], "O27": [6.59, 8.19, 7.4], "O29": [8.51, 7.64, 5.01], "O30": [10.81, 9.97, 5.13], "O32": [5.7, 3.54, 5.54], "O35": [9.95, 6.06, 6.3], "O38": [10.48, 11.54, 8.48], "O39": [10.46, 1.87, 4.51], "O41": [4.59, 4.26, 3.06], "O44": [5.75, 9.11, 9.91], "O45": [1.38, 6.38, 9.85], "O46": [8.92, 2.6, 10.02], "O47": [8.66, 6.84, 8.46], "O49": [3.32, 1.81, 6.28], "O50": [9.73, 5.4, 10.38], "O51": [1.25, 3.95, 1.63], "O52": [8.25, 4.48, 5.1], "O53": [7.42, 7.29, 0.36], "O54": [6.27, 1.37, 9.28], "O57": [8.95, 9.32, 10.25], "O59": [5.8, 9.23, 4.55], "O61": [8.95, 2.19, 6.57], "O62": [6.92, 2.98, 3.1], "Sc66": [5.02, 5.05, 6.9], "Sc67": [10.84, 2.76, 9.12], "Sc72": [6.49, 10.9, 2.93], "Sc73": [3.02, -0.29, 5.93], "Sc74": [2.17, 10.68, 9.1], "Sc78": [0.05, 2.79, 2.93], "Sc79": [10.4, 9.61, 8.98], "Sc80": [10.58, 6.1, 8.42], "Sc81": [-0.58, 7.88, 5.86], "Sc83": [6.43, 4.78, 4.0], "Sc84": [7.55, 8.2, 9.33], "Sc85": [4.09, 2.87, 4.67], "Sc87": [1.52, 5.64, 5.15], "Sc89": [9.56, 5.86, 3.9], "Sc90": [8.05, 1.58, 8.36], "Sc91": [7.78, 6.45, 6.65], "Sc92": [9.6, 0.24, 3.67], "Sc93": [10.97, 11.67, 6.39], "Sc94": [8.33, 2.56, 1.21], "Sc95": [6.33, -0.65, 6.16], "Sc102": [7.0, 7.8, 3.75], "Sc104": [0.72, 10.78, 1.18], "Cl105": [8.55, -0.88, 7.12]}}]}